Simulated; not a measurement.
{"formula": "YbIn", "space_group": "Pm-3m", "property": "orbital make-up of the electronic states", "method": {"name": "r²SCAN, with Löwdin's projections of the states", "program": "our DFT code", "known_error": "In our tests on 61 crystals, our DFT code and VASP agreed within 0.05 eV on a centre and 1 point on a share nine times in ten, but another choice of orbitals often changes a share by 10 to 60% of itself, and typically moves a centre by 0.1 eV, or by 0.3 for an early metal's d and 0.7 for a metal's p."}, "notes": ["Our DFT code projects the states on free atoms' orbitals, made orthogonal by Löwdin's method, and our own script averages over energy, so counts and shares are approximate.", "A shell's centre is the mean energy of the middle 80% of its filled states, over all its element's atoms, and its marks are the means around their 10% and 90% points. Its count includes its share of the bonds, so a formally empty shell has one too.", "Energies are from the Fermi level, and states are counted down to −12 eV, or −17 for Yb 5d, In 5s and In 5p. A shell may have gaps between its marks, so its centre is a mean and needn't be a level. Weight in a distant band can pull a mark far out, and the centre too.", "Densities of states are of both spins, and are converged to about 5%, except beside narrow peaks and in dips. Those at the Fermi level are averaged over about 0.1 eV, so beside a steep edge they take in its tail.", "The rest of the states lies in shells that aren't named, such as most elements' outer s, or in no orbital, as between the atoms. Most metals' empty p shells aren't projected on, so their neighbours' counts and shares take in part of that weight.", "The d shell of Yb is wide enough to take in part of the neighbours' states, so its weight in the filled states and at the Fermi level can be too high.", "These states are calculated without spin–orbit coupling, which would split In 5p and Yb 4f.", "The remaining notes are on the crystal's structure and ground state.", "r²SCAN binds trivalent Yb too weakly, by about 0.6 eV for each Yb atom beyond its usual error, and divalent YbCl₂ by 0.4, in our tests against measurement. It also puts Yb's filled 4f levels too high, which narrows the gap of a compound of divalent Yb or closes it."], "caution": "The crystal's structure or ground state is in some doubt; see the notes after the results.", "structure": {"cell": {"a": 3.772}, "sites": [["Yb", "1a", 0, 0, 0], ["In", "1b", 0.5, 0.5, 0.5]], "relaxed_in": "r²SCAN", "starting_structure": "a measured one from the Crystallography Open Database"}, "values": {"filled_shells": {"Yb 5d": {"electrons_per_atom": 1.8, "centre_eV": -2.87, "lower_mark_eV": -6.2, "upper_mark_eV": -0.4}, "Yb 4f": {"electrons_per_atom": 13.8, "centre_eV": -0.34, "lower_mark_eV": -0.4, "upper_mark_eV": -0.3}, "In 5s": {"electrons_per_atom": 1.0, "centre_eV": -5.63, "lower_mark_eV": -7.2, "upper_mark_eV": -2.8}, "In 5p": {"electrons_per_atom": 2.0, "centre_eV": -1.91, "lower_mark_eV": -5.0, "upper_mark_eV": -0.5}}, "states_at_the_fermi_level_per_eV_per_atom": 0.77, "mean_states_per_eV_per_atom_in_ranges_from_the_fermi_level": {"−1.5 to 0 eV": 5.06, "−0.3 to 0 eV": null, "0 to 0.3 eV": 0.58, "0 to 1.5 eV": 0.55}, "shares_at_the_fermi_level_percent": {"Yb 4f": 45, "Yb 5d": 28, "In 5p": 24, "In 5s": 1, "the rest": 2}, "states_at_the_fermi_level_per_eV_per_atom_of_its_element": {"Yb 5d": 0.42, "Yb 4f": 0.69, "In 5s": 0.022, "In 5p": 0.37}}, "ground_state": {"method": "r²SCAN", "program": "our DFT code", "energy_above_hull_meV_per_atom": 0, "magnetic_order": "none"}, "notes_on_the_results": {"notes": ["No value is given for the mean density of states from −0.3 to 0 eV, since the k-mesh may be too coarse for it.", "Within 1.5 eV of the Fermi level the density of states, per eV and atom and averaged over about 0.1 eV, is highest (31.54) at −0.35 eV. It stays above half of that from −0.42 to −0.23 eV. Within 1.5 eV of the Fermi level it is lowest (0.46) at +0.40 eV.", "The remaining notes are on the crystal's structure and ground state.", "One compound that might be among its lowest competing phases, Yb₂₈In₁₁ (structure by analogy, space group Imm2, with 39 atoms in its primitive cell), went uncalculated, so the energy above the hull may be too low."]}, "run_times": {"this_property": ["Our DFT code, r²SCAN single point with density of states (2 atoms, 10×10×10 k-mesh, 17×17×17 k-mesh for the density of states): 7 s on 4 vCPUs (AMD EPYC)."]}}